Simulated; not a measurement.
{"formula": "YAl", "space_group": "Pbcm", "property": "plasma frequency and Fermi velocity", "method": {"name": "r²SCAN", "program": "The DFT code and BoltzTraP2 26.3.1", "known_error": "In our tests on 28 metals, its plasma frequencies missed the measured ones by 13% in the median and were mostly too high, most of all in the magnets Fe and FeSn, at 1.7 and 2.6 times the measured."}, "notes": ["BoltzTraP2 interpolated the bands from 661 irreducible k-points. The sums over the Fermi surface are at 300 K, without spin–orbit coupling. The plasma frequency is Drude's, unscreened. All electrons are taken to have one mean free path λ, which isn't calculated. Correlations that make electrons heavier are left out."], "values": {"plasma_frequency_eV": 2.11, "rms_fermi_velocity_1e5_m_per_s": 2.64, "resistivity_times_mean_free_path_1e-16_ohm_m2": 32.2, "lowest_plasma_frequency_eV": 1.5, "highest_plasma_frequency_eV": 2.71, "resistivity_times_mean_free_path_along_best_axis_1e-16_ohm_m2": 20.6, "resistivity_times_mean_free_path_along_worst_axis_1e-16_ohm_m2": 55.0}, "structure": {"cell": {"a": 5.846, "b": 11.43, "c": 5.638}, "sites": [["Y", "4d", 0.0997, 0.1666, 0.25], ["Y", "4d", 0.3368, 0.4841, 0.25], ["Al", "4c", 0.5685, 0.25, 0], ["Al", "4d", 0.1631, 0.9004, 0.25]], "relaxed_in": "r²SCAN", "starting_structure": "a calculated one from the Alexandria database"}, "ground_state": {"method": "r²SCAN", "program": "dft", "energy_above_hull_meV_per_atom": 0, "magnetic_order": "none"}, "notes_on_the_results": {"notes": ["The plasma frequency is 2.71 eV along c, 1.94 along b and 1.50 along a, with a root mean square of 2.11. On their own k-mesh, these sums have 0.58 states per eV and atom at the Fermi level.", "The resistivity times λ is 20.6 × 10⁻¹⁶ Ω m² along c, 37.7 along b and 55.0 along a, with a harmonic mean of 32.2."]}, "run_times": {"this_property": ["r²SCAN single point with band energies, 7 runs (16 atoms, 144 k-points): from 6 s (bands at 48 k-points) to 24 s (bands at 107 k-points) on 16 vCPUs, summing to 2.0 min.", "BoltzTraP2, band interpolation and Boltzmann transport, 4 runs (16 atoms, 8 bands): from 2 s (48 irreducible k-points) to 6 s (661 irreducible k-points) on 4 vCPUs (AMD EPYC), summing to 12 s.", "Together these used 34 vCPU-minutes."]}}